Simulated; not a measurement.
{"formula": "Rb3Nb2Br9", "space_group": "P6_3/mmc", "property": "lattice thermal conductivity", "of": {"temperature_K": 300}, "method": {"name": "harmonic phonons by finite displacements in r²SCAN+rVV10", "program": "Our DFT code for the forces and phonopy 4.13 for the interpolation, with our own scripts for the force constants and sums", "known_error": "In our tests of r²SCAN, 11 of 136 crystals with a measured structure had an imaginary mode, and in 7 crystals whose lowest mode was at 20i to 73i cm⁻¹, VASP's lay within 9 cm⁻¹ of it."}, "notes": ["Its magnetic state has less symmetry than its space group, as has any distortion that comes with it, which can split modes, and where it makes two kinds of one named point, the softer is listed.", "The remaining notes are on the crystal's structure and ground state.", "Without a U, the gap in r²SCAN+rVV10 of a compound with moments on an open d shell can be several times too narrow.", "r²SCAN+rVV10 can choose the wrong magnetic order, or give one to a crystal that really has none."], "caution": "Some of these results are doubtful; see the notes after them.", "values": {"conductivity_W_per_m_K": null}, "structure": {"cell": {"a": 7.578, "c": 17.659}, "sites": [["Rb", "2b", 0, 0, 0.25], ["Rb", "4f", "1/3", "2/3", 0.0706], ["Nb", "4f", "1/3", "2/3", 0.6741], ["Br", "6h", 0.4903, 0.9806, 0.25], ["Br", "12k", 0.17, 0.34, 0.5908]], "relaxed_in": "r²SCAN+rVV10", "starting_structure": "a measured one from the Crystallography Open Database"}, "ground_state": {"method": "r²SCAN+rVV10", "program": "our DFT code", "energy_above_hull_meV_per_atom": 0, "magnetic_order": "antiferromagnetic"}, "notes_on_the_results": {"notes": ["No conductivity was calculated, since the Boltzmann equation needs every phonon to be real.", "There are imaginary modes at 2 of the 6 wavevectors that were calculated. The lowest calculated mode is 20i cm⁻¹ at Γ. It has 100% of its kinetic energy on Br, and moves the atoms mostly perpendicular to c. Br moves furthest. So the crystal would probably distort at 0 K, unless zero-point motion prevents it. Heat can make such a structure stable, which harmonic phonons can't show."]}, "run_times": {"this_property": ["Our DFT code, r²SCAN+rVV10 single point, 73 runs (spin-polarised): from 1.9 min (56 atoms, 32 k-points) to 10 min (112 atoms, 16 k-points) on 16 vCPUs (AMD EPYC), summing to 6.1 h.", "Our DFT code, r²SCAN+rVV10 single point, 37 runs (112 atoms, 16 k-points, spin-polarised): 2.9 to 7.0 min each on 32 vCPUs, summing to 2.7 h.", "Our DFT code, PBEsol+U single point, 3 runs (56 atoms, spin-polarised): from 54 s (6 k-points) to 2.1 min (32 k-points) on 16 vCPUs (AMD EPYC), summing to 4.6 min.", "Our DFT code, PBEsol+U relaxation (56 atoms, 12 k-points, spin-polarised, 6 steps): 3.8 min on 16 vCPUs (AMD EPYC).", "Our DFT code, PBEsol+U single point with band energies, 2 runs (56 atoms, 45 k-points, spin-polarised): 2.2 min (bands at 32 k-points) and 2.9 min (bands at 40 k-points) on 32 vCPUs (AMD EPYC).", "Our DFT code, PBEsol+U single point with band energies (56 atoms, 45 k-points, bands at 7 k-points, spin-polarised): 2.1 min on 16 vCPUs (AMD EPYC).", "Our DFT code, PBEsol+U DFPT permittivity and Born charges with their ground state (56 atoms, 45 k-points, spin-polarised): 88 min on 32 vCPUs (Intel Xeon).", "phonopy, phonon spectrum and thermal properties from given force constants (28 atoms): 5 s on 4 vCPUs (AMD EPYC).", "phonopy, phonon density of states from given force constants (28 atoms): 3 s on 4 vCPUs (AMD EPYC).", "Together these used 236 vCPU-hours."]}}